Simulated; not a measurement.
{"formula": "YCoB2", "space_group": "Pnma", "property": "lattice thermal conductivity", "of": {"temperature_K": 600}, "method": {"name": "the phonons' Boltzmann equation with three-phonon, four-phonon and isotope scattering but none by spins, and wave-like tunnelling between branches, on forces from r²SCAN", "program": "The DFT code, phono3py 4.13 and FourPhonon 1.3, with our own scripts for the force constants", "known_error": "In our test of r²SCAN near 300 K on 44 crystals that are bonded in three dimensions, it lay typically 13% above single crystals' measured values and 50% above polycrystals', and one in ten was off by a factor of 2. None of those was a metal or a magnet, or held hydrogen."}, "notes": ["The conductivity is a mean over directions, for the perfect lattice as it is at 0 K, whether or not that survives to this temperature.", "The force constants were fitted to the forces in 86 randomly displaced supercells, without the long-range forces of Born charges, for which the crystal's gap in r²SCAN is too narrow.", "The forces are those of the antiferromagnetic state that was calculated, at 0 K. Heat that the spins carry is left out, and so is their scattering of phonons. That scattering would lower the lattice's part, above all where the spins are disordered. In our test at 300 K, MnF₂, MnO and MnTe, and NiO and Fe₂O₃ with a U, came out at 0.7 to 1.4 times their measured conductivities, but Cr₂O₃ at 3.4 times.", "The strongest bonds set the cubic forces' share, which says little of a loosely held atom.", "The carriers' medians are weighted by the heat that each mode carries, and that of the free path needn't be the product of the other two. These medians follow whichever modes still carry the heat, so more scattering can raise them.", "Branches are counted from the lowest at each wavevector.", "The phonons' mesh has 441 wavevectors, and a listed mode's share of the heat is that of all its equivalent wavevectors together. The modes nearest Γ also stand for the longer waves that the mesh misses, so their shares, and those of the lowest frequencies, depend on the mesh.", "Tunnelling between branches is in the conductivity, and is left out of the shares of the heat and of the medians.", "The crystal is taken as perfectly ordered, and any mixing of its elements on one kind of site, as in a solid solution, would usually lower the conductivity, and greatly if their masses differ widely.", "The heat capacity and the diffusivity too are the vibrations' alone.", "Wavevectors q are in the reciprocal axes of the conventional cell.", "The remaining notes are on the crystal's structure and ground state.", "r²SCAN puts the magnetic metals Cr, Fe and Co too low in energy beside many of their compounds, so one that has been made can seem unstable, most of all where that element is among its competing phases.", "r²SCAN can choose the wrong magnetic order, or give one to a crystal that really has none."], "caution": "The crystal's structure or ground state is in some doubt; see the notes after the results.", "values": {"conductivity_W_per_m_K": 11, "conductivity_by_axis_W_per_m_K": {"a": 10, "b": 12, "c": 11}, "isotopically_pure_conductivity_W_per_m_K": 11, "conductivity_in_100_nm_grains_W_per_m_K": 7.8, "conductivity_by_axis_within_one_100_nm_grain_W_per_m_K": {"a": 7.2, "b": 8.4, "c": 7.7}, "frequency_below_which_heat_is_carried_in_100_nm_grains_cm-1": {"50%": 114, "90%": 174}, "percent_of_heat_by_the_lowest_three_branches_in_100_nm_grains": 71, "lattice_thermal_diffusivity_mm2_per_s": 3.4, "isochoric_heat_capacity_MJ_per_m3_K": 3.3, "heat_carriers": {"median_free_path_nm": 40, "median_speed_km_per_s": 3.8, "median_lifetime_ps": 11, "percent_of_heat_capacity_that_carries_half_the_heat": 1.4}, "frequency_below_which_heat_is_carried_cm-1": {"50%": 106, "90%": 160}, "percent_of_heat_by_frequency_cm-1": {"0 to 60": 17, "60 to 80": 13, "80 to 100": 13, "100 to 120": 21, "120 to 140": 16, "140 to 160": 9, "160 to 180": 4, "180 to 200": 2, "over 200": 4}, "percent_of_heat_by_branch": {"1": 23, "2": 25, "3": 30, "4": 5, "5": 6, "6": 2, "7 to 48": 10}, "modes_that_carry_the_most_heat": [{"branch": 3, "at": "q = (1/7, 1/9, 1/7)", "equivalent_wavevectors": 8, "frequency_cm-1": 92, "speed_km_per_s": 6.2, "lifetime_ps": 15, "percent_of_heat": 3.0}, {"branch": 3, "at": "q = (0, 1/9, 0)", "equivalent_wavevectors": 2, "frequency_cm-1": 53, "speed_km_per_s": 7.2, "lifetime_ps": 35, "percent_of_heat": 2.7}, {"branch": 3, "at": "q = (0, 0, 1/7)", "equivalent_wavevectors": 2, "frequency_cm-1": 51, "speed_km_per_s": 6.4, "lifetime_ps": 27, "percent_of_heat": 1.9}, {"branch": 3, "at": "q = (1/7, 0, 0)", "equivalent_wavevectors": 2, "frequency_cm-1": 55, "speed_km_per_s": 6.5, "lifetime_ps": 23, "percent_of_heat": 1.9}, {"branch": 3, "at": "q = (0, 1/9, 1/7)", "equivalent_wavevectors": 4, "frequency_cm-1": 77, "speed_km_per_s": 7.0, "lifetime_ps": 13, "percent_of_heat": 1.8}, {"branch": 3, "at": "q = (1/7, 2/9, 1/7)", "equivalent_wavevectors": 8, "frequency_cm-1": 122, "speed_km_per_s": 5.4, "lifetime_ps": 13, "percent_of_heat": 1.6}, {"branch": 3, "at": "q = (1/7, 0, 1/7)", "equivalent_wavevectors": 4, "frequency_cm-1": 77, "speed_km_per_s": 6.3, "lifetime_ps": 13, "percent_of_heat": 1.6}, {"branch": 3, "at": "q = (1/7, 1/9, 0)", "equivalent_wavevectors": 4, "frequency_cm-1": 72, "speed_km_per_s": 6.2, "lifetime_ps": 14, "percent_of_heat": 1.6}], "heat_capacity_weighted_anharmonic_linewidth_percent_of_frequency": 1.6, "cubic_forces_at_classical_thermal_displacements_percent_of_harmonic": 19, "four_phonon_percent_of_heat_carrying_phonons_scattering": 6, "tunnelling_percent_of_conductivity": 2}, "structure": {"cell": {"a": 5.766, "b": 5.222, "c": 6.096}, "sites": [["Y", "4c", 0.0053, 0.25, 0.1571], ["Co", "4c", 0.1824, 0.25, 0.6805], ["B", "8d", 0.1251, 0.5884, 0.4576]], "relaxed_in": "r²SCAN", "starting_structure": "a calculated one from the Alexandria database"}, "ground_state": {"method": "r²SCAN", "program": "dft", "energy_above_hull_meV_per_atom": 77, "magnetic_order": "antiferromagnetic"}, "notes_on_the_results": {"notes": ["The conductivity would be 7% higher without four-phonon scattering, and unchanged in the relaxation-time approximation.", "Our own correction for the longest sound waves, which phono3py's mesh samples poorly, gives 10% of the conductivity.", "The grains' walls are taken to scatter every phonon. The conductivity in grains includes 0.27 W/(m K) of tunnelling, which was calculated again with the walls' scattering added to the modes' widths. The values by axis within one grain include tunnelling.", "By the fitted force constants, the lowest optical mode at Γ is 128 cm⁻¹, moving the atoms mostly along b, with 97% of its kinetic energy on Y; and the lowest mode of the waves that double the cell, at q = (1/2, 0, 0), is 103 cm⁻¹, moving the atoms mostly along b, with 71% of its kinetic energy on Y and 23% on Co. A mode can be low because its atoms are heavy, so these shares needn't show which atom is held most loosely.", "A separate calculation of its harmonic spectrum, by frozen waves, found no imaginary mode at its own wavevectors.", "The remaining notes are on the crystal's structure and ground state.", "Calculated moments can open a gap as narrow as this crystal's in one that is really a metal, as r²SCAN's do in TaSe₂, though a real gap may also be wider."]}, "run_times": {"this_property": ["Drawing of randomly displaced supercells: 2 s on 4 vCPUs (AMD EPYC).", "r²SCAN single point, 90 runs (spin-polarised): from 26 s (48 atoms, 30 k-points) to 3.6 min (64 atoms, 36 k-points) on 16 vCPUs, summing to 2.3 h.", "phono3py and FourPhonon, phonon Boltzmann transport with three-phonon scattering and randomly sampled four-phonon processes, after a fit of force constants to given forces (16 atoms, 441 three-phonon q-points): 1.8 min on 16 vCPUs (AMD EPYC).", "Together these used 38 vCPU-hours."]}}